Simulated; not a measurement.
{"formula": "Li2CdSiS4", "space_group": "Pmn2_1", "property": "point defect", "of": {"defect": "Li vacancy"}, "method": {"name": "r²SCAN supercell at one k-point, searched from several starting structures in PBEsol, corrected for its size, and set against HSE06's band edges", "program": "VASP 6.6.1, with our DFT code for the band edges and the permittivity, and pydefect 0.10.1 for the correction", "known_error": "This sort of defect wasn't checked systematically, but donors' levels deeper than 0.1 eV were 0.4 eV from measured ones on average, and anion vacancies' 0.6 eV, and localised holes were up to 0.8 eV too deep; formation energies were 0.5 eV off for Schottky and Frenkel pairs, nearly all in halides, and a like calculation of neutral oxygen vacancies was 0.8 eV off."}, "notes": ["Charges from +3 to −1 were calculated, in a supercell of 64 atoms whose images lie 12.0 Å apart. There, at one mean-value k-point, away from Γ, VASP relaxed 15 defect structures with PBEsol, and then, with r²SCAN, the best at each charge that the defect held. A relaxation stops, often at its first step in the second functional, once it is predicted to gain under 4 meV more in the first or 8 meV in the second, and that gain is counted. One that runs out of steps may have up to 50 meV left. The size correction (after Kumagai and Oba) uses a static permittivity of 6.3 to 8.1 by axis.", "The remaining notes are on the crystal's structure and ground state.", "The gap in r²SCAN is typically 20 to 30% too narrow, by our tests."], "caution": "Some of these results are doubtful; see the notes after them.", "structure": {"cell": {"a": 7.662, "b": 6.801, "c": 6.342}, "sites": [["Li", "4b", 0.2457, 0.1702, 0], ["Cd", "2a", 0, 0.3554, 0.4998], ["Si", "2a", 0, 0.6756, 1.0006], ["S", "2a", 0, 0.3761, 0.903], ["S", "2a", 0, 0.6947, 0.3361], ["S", "4b", 0.223, 0.8282, 0.8825]], "relaxed_in": "r²SCAN", "starting_structure": "a calculated one from the Open Quantum Materials Database"}, "values": {"host_band_gap_eV": 3.87, "stable_charges": [1, 0, -1], "further_charges_may_be_stable": true, "transition_levels": [{"charges": "+1/0", "above_valence_band_eV": null, "below_conduction_band_eV": null}, {"charges": "0/-1", "above_valence_band_eV": 1.08, "below_conduction_band_eV": 2.78, "kind": "hole localised at the defect"}], "formation_energy_with_fermi_level_at_valence_band_top_eV": {"+1": 0.54, "0": 1.2, "-1": 2.28}, "formation_energy_with_fermi_level_in_mid_gap_eV": 0.35, "growth_for_these_energies": {"favours_the_defect": "most", "chemical_potentials_from_elements_at_0_K_eV": {"Li": -2.59}, "in_equilibrium_with": ["elemental S", "solid SiS₂ from the Materials Project", "solid Cd₂SiS₄ from Alexandria"]}, "opposite_growth": {"chemical_potentials_from_elements_at_0_K_eV": {"Li": -1.57}, "in_equilibrium_with": ["elemental Si", "solid Li₄SiS₄ (structure by analogy)", "solid CdS from the Materials Project"], "adds_to_formation_energy_eV": 1.03}, "unpaired_electrons": {"+1": 0, "0": 1, "-1": 0}, "capture_of_a_carrier": {"charge_before": 0, "captures": "electron", "zero_phonon_line_eV": 2.78, "relaxation_energy_eV": 0.66, "mean_phonon_energy_meV": 40, "huang_rhys_factor": 16.6, "classical_barrier_to_nonradiative_capture_eV": 1.72, "emission_peak_if_radiative_eV": 2.12, "emission_width_at_300_K_eV": 0.47}}, "ground_state": {"method": "r²SCAN", "program": "our DFT code", "energy_above_hull_meV_per_atom": 0, "magnetic_order": "none"}, "notes_on_the_results": {"notes": ["Aligned by the mean electrostatic potential, HSE06's valence-band top lies 0.46 eV below r²SCAN's, and its conduction-band bottom 0.17 eV above r²SCAN's, whose gap is 3.23 eV with the supercell's settings. Unless it is said below, a deep level stays put while those edges move, so its depth changes by that edge's shift.", "The level (+1/0) isn't settled, since if the localised hole comes out too deep, it comes out too near the valence band. The crossing (+1/−1) doesn't depend on that, and lies 0.87 eV above the valence-band top. At the level (0/−1) the hole is localised on a single S (one with 1 Cd, 1 Li and 1 Si neighbours). Its energy is taken from the orbital that it empties, in the distorted cell with that orbital filled, since r²SCAN would spread it out, and moves with the valence-band top from r²SCAN to HSE06.", "At a charge of −1, its 4 nearest S (at first 2.39 to 2.45 Å away) move about 0.1 Å inwards. At a charge of +1, one S atom nearby moves 1.0 Å, and then has 1 S at 2.12 Å and 1 Si at 2.30 Å, while one other S atom moves 0.8 Å. At a charge of 0 the defect has the localised hole. 68% of its orbital is on one S, with 19% in all on two more S nearby. The first S's bond to Si, of 2.10 Å, lengthens by 0.08 Å, its bond to Li, of 2.41 Å, lengthens by 0.16 Å, and its bond to Cd, of 2.53 Å, lengthens by 0.14 Å. The S moves 0.21 Å relative to those neighbours.", "At a charge of 0 the defect can capture an electron from the conduction-band bottom, which frees 2.78 eV. The atoms then move, by 4.1 amu^½ Å in mass-weighted distance, and give 0.66 eV to phonons, so the emission peaks at 2.12 eV. Of that relaxation, 0.18 eV is the correction for the cell's size, mostly for the ions' polarisation beyond it. The motion and its forces are only those within the cell. By the forces that set off that motion, the phonons' mean energy is 40 meV, and so the Huang–Rhys factor is 17. That makes the band 0.38 eV wide at half its height in the cold, and 0.47 eV at 300 K. The two states' parabolas cross 1.7 eV up, which is the classical barrier to capture without light. Any error in HSE06's gap passes into these energies. Stiff modes rule the phonons' mean energy, so the Huang–Rhys factor is a lower bound. In our tests in GaN, this method's emission peaks were 0.15 to 0.9 eV too low.", "With the Fermi level at the valence-band top, Cd on Li's site and a distant vacancy of Cd together cost 1.4 eV less, so there this vacancy may turn into such a pair. With the Fermi level at the valence-band top, Si on Li's site and a distant vacancy of Si together cost 1.9 eV less, so there this vacancy may turn into such a pair. By this method a hole also traps itself in the perfect crystal, by 0.21 eV, so no more than the rest of its depth binds it to the defect.", "These numbers aren't settled, and are only for information. Counted from the valence-band top, the runs put the level (+1/0) at 0.66 eV.", "With the Fermi level less than 1.59 eV below the conduction-band bottom its energy is below zero, so it would form until it had pushed the Fermi level back.", "The charge 0 is stable by only 0.21 eV, which is within this method's error, so it may not be stable at all. Only the nearest neighbours are listed, so longer bonds may be left out. HSE06 often makes so wide a gap too narrow, by a few tenths of an eV or, in the widest, by over 2 eV, so levels may lie further from one edge or both than is given, and one just inside the true gap may be missed. The edges' error also passes into the formation energies of charged states, and of those with a shallow or localised carrier."]}, "run_times": {"this_property": ["Our DFT code, r²SCAN single point (16 atoms, 36 k-points): 9 s on 4 vCPUs (AMD EPYC 9R45).", "Our DFT code, HSE06 single point with band energies (16 atoms, 3×3×3 k-mesh, bands at 2 k-points): 56 s on 16 vCPUs (AMD EPYC).", "Our DFT code, r²SCAN single point with band energies (16 atoms, 64 k-points, bands at 4 k-points): 23 s on 4 vCPUs (AMD EPYC).", "Our DFT code, r²SCAN DFPT Γ-point phonons, permittivity and Born charges with their ground state (16 atoms, 36 k-points, further k-points of its own for the field's response): 6 s on one H100 GPU.", "pydefect, finite-size charge corrections, 24 runs: 2 to 4 s each on 4 vCPUs, summing to 56 s.", "Its runs, timed or not, include those on the perfect crystal, and any on an element, but not those behind its hull of competing phases."]}}